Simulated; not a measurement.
{"property": "core-level binding energies and their shifts (XPS)", "surface": "bare RuAl(110)", "species": "HI (hydrogen iodide), adsorbed whole. Its I is bonded to 2 Ru of the surface.", "structure_from": "r²SCAN+rVV10 in our DFT code relaxed it, after a search with a learned potential. It's the lowest structure found in which the adsorbate stays whole, but the search also met a lower product of a reaction. In that functional it lies at -0.92 eV from the clean slab and the free adsorbate.", "series": ["Core levels after adsorption of the hydrogen halides on bare RuAl(110), changing the halogen", "Core levels after adsorption of HI on bare silicides and aluminides, changing the compound"], "slab": "The slab was cut from the bulk crystal, with 4 atomic layers. The lowest 2 are held at the bulk's places. Here its cell has 32 Ru, 32 Al, I and H in all, on 1.00 nm², which makes 1.00 of the added species per nm².", "definition": "A binding energy is the energy that takes one electron out of that atom's core shell, with the other electrons relaxed and the nuclei held, as in the main line of an X-ray photoelectron spectrum (XPS). It counts from the Fermi level. For a shift from a gas, the clean face's work function is added. A shift is this line less the other, so that a positive one is a higher binding energy. Its initial-state part is the change in the depth of the shell's Kohn–Sham level without a hole, and its final-state part is the rest, which is negative where the hole is better screened. Satellites, multiplets and vibrations are left out.", "method": "Plane-wave PAW DFT in VASP 6.6.1, in r²SCAN, RPBE and PBEsol, all on that one structure, with a cutoff of 450 eV, real-space projectors, Gaussian smearing of 0.15 eV, a Γ-centred 3×3 mesh, and the Coulomb kernel cut off across the vacuum. The PAW files are Ru, Al_GW, I and H. Each energy is the difference of two self-consistent total energies, with and without the hole (ΔSCF). The hole is spherical and has no spin, and the rest of the core is frozen. The runs have no spin. The electron goes to the Fermi level. Our own classical correction, for a charge and its mirror image with the calculated dipole, takes out the repulsion of the hole's periodic images. Charges are Bader's, from critic2, and count the hole's own. They're only a rough guide to a shift, since a hole makes its atom's basin swell, and the border between two atoms of one element moves easily. So a species' gain of Bader electrons overstates what the hole draws from the slab, most of all where its atom is bonded to the surface. A bond here is a distance within about 0.4 Å of the sum of two covalent radii.", "scale": "The calculation gives only differences, so each functional is made to match one measured line of each element, which no shift depends on: I 3d5/2 at 627.56 eV in HI gas (as given by Beach, 1985); Ru 3d5/2 at 280 eV from the Fermi level in ruthenium (as given by the X-Ray Data Booklet); Al 2p3/2 at 72.7 eV from the Fermi level in aluminium (as given by Preobrajenski et al., 2021).", "known_errors": "Our lab check was on faces of metals, clean and with atoms or small molecules. r²SCAN missed 19 measured shifts of the substrate's own top atoms by 0.07 eV on average, or 20% of their mean size (RPBE by 0.06 eV and PBEsol by 0.06 eV), and by 0.1 at most, and had the right sign in 15 of the 15 of 0.2 eV or more. It missed 34 binding energies by 0.20 eV on average, or 0.05% (RPBE by 0.26 eV and PBEsol by 0.27 eV), and by 0.7 at most. In a change of those from one species or surface to another it missed by 0.29 eV, or 23% of the changes' mean size. That met our own marks. It had no case like this one, with such a species on this sort of substrate, so these values' errors may be larger. The scale of Ru and Al is set in a metallic crystal, and carries over to other materials less well. On such scales r²SCAN's binding energies of gases were off from measurements by -0.1 to +0.1 eV for Sn, -1.2 to -0.3 eV for Ti, -1.1 to -0.3 eV for Cr, +0.3 to +0.4 eV for Fe and +0.2 to +0.9 eV for Co (at most 0.3%), and no other element was tested. A distance between such a line and another element's has that error too, and shifts between like compounds should be surer. On the molecules by which we chose the PAW files, r²SCAN's shifts differed on average from those of all-electron PySCF, whose whole core relaxes, by 0.05 eV for I (1%; 3 molecules; 0.32 eV in the final-state part alone), 0.34 eV for Ru (5%; 3 molecules; 0.07 eV in the final-state part alone) and 0.15 eV for Al (6%; 6 molecules; 0.09 eV in the final-state part alone). In tests on Al, Cu or Ru, a line moved by 0.02 eV on average and 0.07 at most with the holes twice as far apart, at the same coverage (6 holes, in PBEsol); by 0.01 eV on average and 0.02 at most with a finer k-mesh (6 holes, in PBEsol); by 0.04 eV on average and 0.14 at most with a cutoff of 600 eV and exact projectors (6 holes, in r²SCAN). At the top of a tall species the holes' distance moved one by 0.11 eV. No thicker slab of a metal was tested. No shift of a surface species from a free molecule was checked against measurements, and such a one also has the error of the face's vacuum level. The lines are for this coverage, and include the field of the species in the other cells. In three PBEsol tests outside metals, a quarter of the coverage moved a line by 0.14 to 0.37 eV, or 14 to 27% of the species' change to the vacuum level. A line also depends on its structure: bonds 0.02 Å shorter moved one molecule's Hf 4f by 0.22 eV.", "substrate": {"about": "Its own lines are of a hole in a supercell of 128 atoms of the bulk crystal, at the slab's calculated lattice. The scales' crystals have lattices of their own, so even a pure metal's line can differ a little from the one that sets its scale.", "binding_energy_eV": {"Ru 3d5/2": {"r²SCAN": 278.67, "RPBE": 278.71, "PBEsol": 278.68}, "Al 2p3/2": {"r²SCAN": 71.62, "RPBE": 71.71, "PBEsol": 71.67}}, "clean_face's_work_function_eV": {"r²SCAN": 4.75, "RPBE": 4.58, "PBEsol": 4.8}, "work_function_with_the_species_in_r²SCAN_eV": 4.19}, "lines": [{"line": "I 3d5/2", "atom": "I1", "which_is": "I in HI, bonded to H, and to 2 Ru of the surface", "atoms_like_it_with_itself": 1, "bond_lengths_ang": {"H": [1.68], "surface Ru": [2.72, 2.72]}, "height_over_the_clean_face's_outermost_heavy_atom_ang": 2.4, "binding_energy_eV": {"r²SCAN": 621.03, "RPBE": 620.97, "PBEsol": 620.96}, "shifts": [{"from": "free HI's I bonded to H", "eV": {"r²SCAN": -1.79, "RPBE": -2.01, "PBEsol": -1.8}, "initial-state_part_in_r²SCAN_eV": 2.09, "final-state_part_in_r²SCAN_eV": -3.88}], "in_r²SCAN": {"bader_charge_without_and_with_the_hole_e": [0.15, 0.21], "species'_gain_of_bader_electrons_with_the_hole": 0.9, "correction_for_the_hole's_images_already_included_eV": 0.0}}, {"line": "Ru 3d5/2", "atom": "Ru2", "which_is": "surface Ru bonded to 6 Al and 4 Ru, and to I of the species", "atoms_like_it_with_itself": 2, "bond_lengths_ang": {"Al": [2.57, 2.57, 2.6, 2.61, 2.62, 2.65], "Ru": [2.91, 3.01, 3.04, 3.05], "species I": [2.72]}, "height_over_the_clean_face's_outermost_heavy_atom_ang": 0.1, "binding_energy_eV": {"r²SCAN": 278.64, "RPBE": 278.68, "PBEsol": 278.66}, "shifts": [{"from": "the substrate's own line", "eV": {"r²SCAN": -0.03, "RPBE": -0.03, "PBEsol": -0.02}, "initial-state_part_in_r²SCAN_eV": 0.08, "final-state_part_in_r²SCAN_eV": -0.11}], "in_r²SCAN": {"bader_charge_without_and_with_the_hole_e": [-1.7, -1.53], "correction_for_the_hole's_images_already_included_eV": 0.0}}], "agreement_of_the_functionals": {"shifts_whose_sign_they_agree_on": 1, "shifts_whose_sign_they_disagree_on": 0, "other_shifts_within_0.1_eV_of_zero_in_one_or_more": 1, "their_mean_span": "0.12 eV, or 13% of the shifts' mean size"}, "clean_face's_top_atoms'_binding_energies_in_r²SCAN_eV": ["Ru bonded to 6 Al and 4 Ru, 0.0 Å deep: 278.53", "Ru bonded to 8 Al and 6 Ru, 2.1 Å deep: 278.81"], "structure": {"about": "In Å, with z along the outward normal. The atoms with lines are numbered, and the rest of the species and the slab's nearest atoms follow.", "cell_ang": [[11.907, 0.0, 0.0], [-5.954, 8.42, 0.0], [0.0, 0.0, 20.0]], "atoms": ["I1 0.00 0.00 0.00", "Ru2 1.45 -0.02 -2.30", "H -0.02 -1.52 0.70", "Al 2.94 -2.11 -2.38", "Al 2.96 2.06 -2.39", "Al 0.00 -0.02 -4.45", "Al 0.00 2.15 -2.47", "Al 0.00 -2.19 -2.47", "Al 2.96 -0.03 -4.48", "Ru -1.46 -0.02 -2.29", "Ru 4.46 -0.03 -2.40", "Ru 1.49 2.08 -4.50", "Ru 1.49 -2.13 -4.50"]}, "run_times": ["the ground state of a slab in VASP, in PBEsol and then RPBE and then r²SCAN (66 atoms): 920 s on 16 vCPUs (AMD EPYC).", "a core hole of a slab in VASP, in PBEsol and then RPBE and then r²SCAN, 2 runs (66 atoms): 1,022 to 1,373 s each on 16 vCPUs (AMD EPYC)."]}